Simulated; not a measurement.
{"formula": "Cu2CrS4", "space_group": "P-42m", "property": "lattice thermal conductivity", "of": {"temperature_K": 600}, "method": {"name": "the phonons' Boltzmann equation with three-phonon, four-phonon and isotope scattering, and wave-like tunnelling between branches, on forces from r²SCAN+rVV10", "program": "The DFT code, phono3py 4.13 and FourPhonon 1.3, with our own scripts for the force constants", "known_error": "In our test of r²SCAN+rVV10 near 300 K on 14 crystals of layers or chains, and none of molecules, it was typically a factor of 1.4 from the measured value, and mostly too high."}, "notes": ["The crystal is taken as perfectly ordered, and any mixing of its elements on one kind of site, as in a solid solution, would usually lower the conductivity, and greatly if their masses differ widely.", "The conductivity is a mean over directions, for the perfect lattice as it is at 0 K, whether or not that survives to this temperature.", "The force constants were fitted to the forces in 148 randomly displaced supercells, with Born charges found by perturbation theory with r²SCAN.", "Across weak bonds the value is the least sure: in three layered crystals, other random supercells moved it by 11 to 24%, and the ratio of the best direction to the worst by up to 37%.", "The strongest bonds set the cubic forces' share, which says little of a loosely held atom.", "The carriers' medians are weighted by the heat that each mode carries, and that of the free path needn't be the product of the other two. These medians follow whichever modes still carry the heat, so more scattering can raise them.", "The carriers' speed along a direction is only its part that way, and the figures that name no direction are of the mean.", "Branches are counted from the lowest at each wavevector.", "The phonons' mesh has 1,573 wavevectors, and a listed mode's share of the heat is that of all its equivalent wavevectors together. The modes nearest Γ also stand for the longer waves that the mesh misses, so their shares, and those of the lowest frequencies, depend on the mesh. The four-phonon rates are sampled at random, so the lifetime and share of a mode that is scattered mostly that way can be far off.", "Tunnelling between branches is in the conductivity, and is left out of the shares of the heat and of the medians.", "Wavevectors q are in the reciprocal axes of the conventional cell.", "The remaining notes are on the crystal's structure and ground state.", "r²SCAN+rVV10 puts Cu's and Ag's filled d levels too high, so such a compound's gap is typically 0.6 to 1.1 eV too narrow, and can close."], "structure": {"cell": {"a": 5.207, "c": 5.124}, "sites": [["Cu", "2e", 0.5, 0, 0], ["Cr", "1a", 0, 0, 0], ["S", "4n", 0.2301, 0.2301, 0.2503]], "relaxed_in": "r²SCAN+rVV10", "starting_structure": "a calculated one, made by putting other elements into a structure from the Materials Project or the Crystallography Open Database and relaxing it with the learned potential PET-OMat"}, "values": {"conductivity_W_per_m_K": 4.0, "conductivity_by_axis_W_per_m_K": {"a": 5.5, "b": 5.5, "c": 0.93}, "isotopically_pure_conductivity_W_per_m_K": 4.0, "conductivity_in_100_nm_grains_W_per_m_K": 2.9, "conductivity_by_axis_within_one_100_nm_grain_W_per_m_K": {"a": 4.1, "b": 4.1, "c": 0.67}, "frequency_below_which_heat_is_carried_in_100_nm_grains_cm-1": {"50%": 64, "90%": 153}, "percent_of_heat_by_the_lowest_three_branches_in_100_nm_grains": 64, "lattice_thermal_diffusivity_mm2_per_s": 2.0, "isochoric_heat_capacity_MJ_per_m3_K": 2.01, "heat_carriers": {"median_free_path_nm": 21, "median_speed_km_per_s": 2.9, "median_lifetime_ps": 7.1, "percent_of_heat_capacity_that_carries_half_the_heat": 1.7}, "heat_carriers_along_the_best_direction": {"median_speed_km_per_s": 2.5, "median_lifetime_ps": 6.4, "percent_of_heat_capacity_that_carries_half_the_heat": 0.98}, "heat_carriers_along_the_worst_direction": {"median_speed_km_per_s": 1.5, "median_lifetime_ps": 13, "percent_of_heat_capacity_that_carries_half_the_heat": 0.26}, "frequency_below_which_heat_is_carried_cm-1": {"50%": 49, "90%": 139}, "percent_of_heat_by_frequency_cm-1": {"0 to 20": 10, "20 to 40": 26, "40 to 60": 21, "60 to 80": 15, "80 to 100": 6, "100 to 120": 5, "120 to 140": 7, "140 to 160": 4, "over 160": 5}, "percent_of_heat_by_branch": {"1": 15, "2": 28, "3": 29, "4": 6, "5": 6, "6": 11, "7 to 21": 5}, "modes_that_carry_the_most_heat": [{"branch": 2, "at": "q = (1/11, 0, 0)", "equivalent_wavevectors": 4, "frequency_cm-1": 13, "speed_km_per_s": 2.2, "lifetime_ps": 250, "percent_of_heat": 4.9}, {"branch": 3, "at": "q = (1/11, 0, 1/13)", "equivalent_wavevectors": 8, "frequency_cm-1": 34, "speed_km_per_s": 5.2, "lifetime_ps": 28, "percent_of_heat": 4.8}, {"branch": 3, "at": "q = (1/11, 0, 0)", "equivalent_wavevectors": 4, "frequency_cm-1": 33, "speed_km_per_s": 5.4, "lifetime_ps": 32, "percent_of_heat": 3.7}, {"branch": 3, "at": "q = (1/11, 1/11, 1/13)", "equivalent_wavevectors": 8, "frequency_cm-1": 41, "speed_km_per_s": 4.5, "lifetime_ps": 26, "percent_of_heat": 2.9}, {"branch": 3, "at": "q = (1/11, 1/11, 0)", "equivalent_wavevectors": 4, "frequency_cm-1": 40, "speed_km_per_s": 4.7, "lifetime_ps": 29, "percent_of_heat": 2.1}, {"branch": 2, "at": "q = (1/11, 1/11, 1/13)", "equivalent_wavevectors": 8, "frequency_cm-1": 31, "speed_km_per_s": 3.4, "lifetime_ps": 26, "percent_of_heat": 1.6}, {"branch": 3, "at": "q = (1/11, 1/11, 2/13)", "equivalent_wavevectors": 8, "frequency_cm-1": 44, "speed_km_per_s": 4.0, "lifetime_ps": 16, "percent_of_heat": 1.3}, {"branch": 2, "at": "q = (2/11, 1/11, 1/13)", "equivalent_wavevectors": 16, "frequency_cm-1": 40, "speed_km_per_s": 3.5, "lifetime_ps": 11, "percent_of_heat": 1.3}], "heat_capacity_weighted_anharmonic_linewidth_percent_of_frequency": 3.3, "that_linewidth_without_four_phonon_scattering_percent": 2.2, "cubic_forces_at_classical_thermal_displacements_percent_of_harmonic": 25, "four_phonon_percent_of_heat_carrying_phonons_scattering": 15, "tunnelling_percent_of_conductivity": 5}, "ground_state": {"method": "r²SCAN+rVV10", "program": "dft", "energy_above_hull_meV_per_atom": 153, "magnetic_order": "none"}, "notes_on_the_results": {"notes": ["The conductivity would be 20% higher without four-phonon scattering, and 3% lower in the relaxation-time approximation.", "Our own correction for the longest sound waves, which phono3py's mesh samples poorly, gives 9% of the conductivity.", "The grains' walls are taken to scatter every phonon. The conductivity in grains includes 0.19 W/(m K) of tunnelling, which was calculated again with the walls' scattering added to the modes' widths. The values by axis within one grain include tunnelling.", "Tunnelling isn't calculated again for the mean values without four-phonon scattering and with one isotope of each element, but is held at 0.19 W/(m K).", "By the fitted force constants, the lowest optical mode at Γ is 96 cm⁻¹, with 78% of its kinetic energy on Cu and 22% on S; and the lowest mode of the waves that double the cell, at Z, is 31 cm⁻¹, moving the atoms mostly perpendicular to c, with 45% of its kinetic energy on Cu, 39% on S and 15% on Cr. Under 40 cm⁻¹ the fit can be off by tens of cm⁻¹, and can hide a weak instability. A mode can be low because its atoms are heavy, so these shares needn't show which atom is held most loosely.", "A separate calculation of its harmonic spectrum, by frozen waves, found no imaginary mode at its own wavevectors.", "The remaining notes are on the crystal's structure and ground state.", "Another structure of this formula, one built by analogy with a form of Cu₂WS₄, in space group I-42m, lies 7 meV per atom below the crystal."]}, "run_times": {"this_property": ["Drawing of randomly displaced supercells: 1 s on 4 vCPUs (AMD EPYC).", "r²SCAN+rVV10 single point, 152 runs: from 8 s (21 atoms, 48 k-points) to 38 s (35 atoms, 45 k-points) on 16 vCPUs, summing to 41 min.", "r²SCAN DFPT permittivity and Born charges with their ground state (7 atoms, 250 k-points, further k-points of its own for the field's response): 45 s on 4 vCPUs (Intel Xeon 6975P-C).", "phono3py and FourPhonon, phonon Boltzmann transport with three-phonon scattering and randomly sampled four-phonon processes, after a fit of force constants to given forces (7 atoms, 1,573 three-phonon q-points): 3.6 min on 16 vCPUs (AMD EPYC).", "Together these used 12 vCPU-hours."]}}